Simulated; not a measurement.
{"formula": "Ba4NiZn3", "space_group": "Pmm2", "property": "relaxed structure and formation energy", "method": {"name": "r²SCAN", "program": "dft", "known_error": "On layered and molecular crystals in our tests, it missed measured formation enthalpies by 0.09 eV per atom on average, and without dispersion forces made volumes 4% too large. Its competing phases and elements may have used any of our builds. Put on one zero, their energies agreed within 0.13 meV per atom in nine of ten, but about one magnetic run in fifty ended in another state."}, "notes": ["The hull is built from a list of measured and predicted phases of these elements, in the same method. Most of those were relaxed by a learned potential and then loosely by DFT, which in a few left the potential's cell as it was.", "In our tests the cohesive energies of 22 transition metals missed by 0.4 eV per atom on average, and a compound carries its elements' errors in proportion.", "The states at the Fermi level are averaged over about 0.1 eV.", "A label such as Ba1 counts that element's sites, in the structure's order.", "The formation energy is relative to bcc Ba, ferromagnetic fcc Ni and hcp Zn.", "Our list of phases has no other structure of this formula, so none was compared."], "caution": "Some of these results are doubtful; see the notes after them.", "structure": {"cell": {"a": 4.545, "b": 4.615, "c": 13.536}, "sites": [["Ba", "1a", 0, 0, 0], ["Ba", "1b", 0, 0.5, 0.4893], ["Ba", "1c", 0.5, 0, 0.7145], ["Ba", "1d", 0.5, 0.5, 0.2332], ["Ni", "1a", 0, 0, 0.3391], ["Zn", "1b", 0, 0.5, 0.8098], ["Zn", "1c", 0.5, 0, 0.4073], ["Zn", "1d", 0.5, 0.5, 0.9056]], "relaxed_in": "r²SCAN", "before_relaxation": {"source": "a guess, made by putting other elements into a known structure and scaling its cell", "space_group": "Pmm2", "cell": {"a": 4.672, "b": 4.775, "c": 12.453}, "sites": [["Ba", "1a", 0, 0, 0], ["Ba", "1b", 0, 0.5, 0.4741], ["Ba", "1c", 0.5, 0, 0.702], ["Ba", "1d", 0.5, 0.5, 0.2063], ["Ni", "1a", 0, 0, 0.2919], ["Zn", "1b", 0, 0.5, 0.7953], ["Zn", "1c", 0.5, 0, 0.3938], ["Zn", "1d", 0.5, 0.5, 0.9042]]}}, "values": {"formation_energy_eV_per_atom": -0.101, "energy_above_hull_meV_per_atom": 74, "cohesive_energy_eV_per_atom": 2.25, "band_gap_eV": 0.0, "states_at_fermi_level_per_eV_per_atom": 0.81, "unenhanced_sommerfeld_coefficient_mJ_per_K2_per_mol_of_atoms": 1.91, "density_g_per_cm3": 4.7, "volume_Å3_per_atom": 35.49, "magnetic_order": "none", "dimensions_of_bonding": 2, "is_polar": true, "nearest_neighbours_Å": {"Ni–Zn": 2.45, "Zn–Zn": 2.62, "Ba–Ni": 3.07, "Ba–Zn": 3.3}, "neighbours": {"Ba1": "6 Zn (2 at 3.46 and 4 at 3.48 Å)", "Ba2": "2 Ni at 3.07 Å (97° apart), 4 Zn at 3.42 Å and 10 Ba at 4.14 to 4.62 Å [1 more Zn at 4.34 Å]", "Ba3": "7 Zn (2 at 3.47, 4 at 3.49 and 1 at 4.16 Å) and 10 Ba at 4.45 to 4.62 Å", "Ba4": "2 Zn at 3.30 Å and 4 Ni at 3.54 Å", "Ni": "2 Zn at 2.45 Å (136° apart) and 6 Ba (2 at 3.07 and 4 at 3.54 Å)", "Zn1 and Zn3": "2 Zn at 2.62 Å (121° apart) and 6 Ba at 3.46 to 3.49 Å", "Zn2": "2 Ni at 2.45 Å (136° apart) and 7 Ba (2 at 3.30, 4 at 3.42 and 1 at 4.16 Å)"}, "lowest_mixture_of_other_formulas": [{"formula": "Ba2Zn", "space_group": "I4/mmm", "share_of_atoms": 0.75, "formation_energy_eV_per_atom": -0.149, "structure_is_from": "the Materials Project"}, {"formula": "NiZn", "space_group": "P4/mmm", "share_of_atoms": 0.25, "formation_energy_eV_per_atom": -0.254, "structure_is_from": "the Materials Project"}], "energy_above_that_mixture_meV_per_atom": 74}, "notes_on_the_results": {"notes": ["DFT reaches this structure both by itself and after a learned potential has taken the relaxation's first steps. No distortion of lower symmetry was looked for, except any that an order of spins or orbitals brings, so the crystal may be unstable against one.", "The crystal's relaxation moved far from the starting structure.", "The strongest bonds, judged by their lengths, form layers, and the shortest contact between those is Ba–Zn at 4.44 Å.", "No lower state came from starting with parallel spins."]}, "run_times": {"relaxation_and_ground_state": ["The learned potential PET-OMat, first guess at the structure, which DFT may not use (8 atoms): 7 s on 4 vCPUs (AMD EPYC).", "r²SCAN single point, 5 runs (8 atoms): from 16 s (120 k-points, light settings) to 33 s (120 k-points, spin-polarised, light settings) on 4 vCPUs (AMD EPYC), summing to 2.4 min.", "r²SCAN relaxation, 5 runs (8 atoms): from 10 s (128 k-points, 3 steps) to 32 s (324 k-points, 6 steps) on 16 vCPUs (AMD EPYC), summing to 1.9 min.", "r²SCAN relaxation (8 atoms, 60 k-points, 5 steps): 25 s on 4 vCPUs (AMD EPYC).", "r²SCAN single point with band energies (8 atoms, 144 k-points, bands at 174 k-points): 25 s on 16 vCPUs (AMD EPYC).", "Together these used 48 vCPU-minutes."]}}